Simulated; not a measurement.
{"formula": "Ca3SiO5", "space_group": "R3m", "property": "point defect", "of": {"defect": "interstitial H"}, "method": {"name": "HSE06 supercell at one k-point, with the atoms held where r²SCAN left them after a search in PBEsol, and corrected for its size", "program": "VASP 6.6.1, with our DFT code for the band gap and the permittivities, and pydefect 0.10.1 for the correction", "known_error": "Hydrogen's levels were 0.09 eV from measured ones on average in eight semiconductors, though in wide gaps it came out deep where a shallow state is also seen."}, "notes": ["Charges from +1 to −1 were calculated, in a supercell of 108 atoms whose images lie 11.7 Å apart. There, at one mean-value k-point, away from Γ, VASP relaxed eleven defect structures with PBEsol, and then, with r²SCAN, the best at each charge that the defect held. A relaxation stops, often at its first step in the second functional, once it is predicted to gain under 4 meV more in the first or 8 meV in the second, and that gain is counted. One that runs out of steps may have up to 50 meV left. The size correction (after Kumagai and Oba) uses a static permittivity of 8.9 to 10.8 by axis.", "Only its likeliest places were calculated, so a lower one may have been missed. Only the nearest neighbours are listed, so longer bonds may be left out.", "The remaining notes are on the crystal's structure and ground state.", "The gap in r²SCAN is typically 20 to 30% too narrow, by our tests."], "caution": "Some of these results are doubtful; see the notes after them.", "structure": {"cell": {"a": 7.118, "c": 25.142}, "sites": [["Ca", "9b", 0.1505, 0.8495, 0], ["Ca", "9b", 0.1663, 0.8337, 0.7769], ["Ca", "9b", 0.1828, 0.8172, 0.5547], ["Si", "3a", 0, 0, 0.2239], ["Si", "3a", 0, 0, 0.4379], ["Si", "3a", 0, 0, 0.6587], ["O", "3a", 0, 0, 0.059], ["O", "3a", 0, 0, 0.1595], ["O", "3a", 0, 0, 0.3721], ["O", "3a", 0, 0, 0.5928], ["O", "3a", 0, 0, 0.8294], ["O", "3a", 0, 0, 0.945], ["O", "9b", 0.1239, 0.8761, 0.6815], ["O", "9b", 0.125, 0.875, 0.4599], ["O", "9b", 0.208, 0.792, 0.9109]], "relaxed_in": "r²SCAN", "starting_structure": "a calculated one from the Materials Project"}, "values": {"host_band_gap_eV": 4.82, "stable_charges": [1, -1], "transition_levels": [{"charges": "+1/-1", "above_valence_band_eV": 3.21, "below_conduction_band_eV": 1.62}]}, "ground_state": {"method": "r²SCAN", "program": "our DFT code", "energy_above_hull_meV_per_atom": 52, "magnetic_order": "none"}, "notes_on_the_results": {"notes": ["The perfect crystal gains by a distortion that a defect or a carrier set off in another calculation, so it is probably unstable at 0 K, and these numbers are for the undistorted form.", "VASP then ran HSE06 on four of the defect's structures and on the perfect cell, with the atoms held. Those are the states that were stable in r²SCAN or might become so, and the hybrid hasn't tested any other charge. The valence-band top is the perfect cell's highest level, moved by r²SCAN's step from its k-point to the true top, and the gap of 4.8 eV is HSE06's by our DFT code.", "As the Fermi level rises through the gap, the defect's charge goes from +1 to −1. (+1/−1) lies 3.21 eV above the valence-band top and 1.62 eV below the conduction-band bottom. It takes more than one electron at once (negative U), and there the charge 0 lies 1.53 eV higher.", "Counting from the valence-band top, the study from r²SCAN's energies, in the same gap, has (+1/−1) at 3.09 eV.", "At a charge of +1, it has 1 O at 1.00 Å. At a charge of −1, it has 4 Ca at 2.29 to 2.48 Å, 1 Si at 2.46 Å and 5 O at 2.46 to 2.58 Å.", "HSE06 often makes so wide a gap too narrow, by a few tenths of an eV or, in the widest, by over 2 eV, so levels may lie further from one edge or both than is given, and one just inside the true gap may be missed.", "The remaining notes are on the crystal's structure and ground state.", "Another structure of this formula, one from the Materials Project in space group P-1, lies 36 meV per atom below the crystal."]}, "run_times": {"this_property": ["Our DFT code, r²SCAN single point (27 atoms, 25 k-points): 12 s on 4 vCPUs (AMD EPYC).", "Our DFT code, HSE06 single point (27 atoms, 16 k-points): 40 s on 16 vCPUs (AMD EPYC).", "Our DFT code, r²SCAN single point with band energies (27 atoms, 4×4×4 k-mesh, bands at 4 k-points): 22 s on 4 vCPUs (AMD EPYC).", "Our DFT code, r²SCAN DFPT Γ-point phonons, permittivity and Born charges with their ground state (27 atoms, 25 k-points, further k-points of its own for the field's response): 68 s on 16 vCPUs (AMD EPYC).", "pydefect, finite-size charge corrections, 17 runs: 2 to 5 s each on 4 vCPUs (AMD EPYC), summing to 48 s.", "Its runs, timed or not, include those on the perfect crystal, and the semilocal search for the defect's structures."]}}